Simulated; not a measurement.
{"material": "amorphous SiO₂/largely crystalline HfO₂ with an oxide layer of 75% Dy and 25% Ca", "family": "dipole layers between amorphous silica and largely crystalline hafnia", "design": {"dopant": "Ca", "codopant": "Dy", "share": 75}, "added_cations_1e14_per_cm2": {"Ca": 1.81, "Dy": 5.44}, "method": "Learned potentials made this structure. NEP89 quenched the two films, and PET-MAD relaxed them, and then, with every mass set to 25 u, melted the middle of the stack at 5000 K, held it at 3200 K for 4.5 ps, cooled it to 1400 K in 9 ps and then to 100 K, and relaxed it. r²SCAN in our DFT code at 500 eV (PAW, Γ point, dipole correction) then relaxed it for up to 12 steps, towards 0.12 eV/Å. Atoms tagged 0 stayed where the potentials put them, and those tagged 2 moved as one body. The undoped stacks' and crystalline oxides' values were calculated beforehand in our DFT code, with the same PAW files. A threshold shift is the vacuum step of a blank, which is the same stack with a layer of HfO₂, less this stack's. The learned potential is poor for open 4f shells, so it melted Y in place of Dy, and only the DFT relaxation tells the two apart. There Dy is trivalent, with its 4f electrons held in the core, so their levels are left out of the gap.", "check_against_measurements": "This method missed its check: for six elements, differences between mean shifts were 0.32 V off, where 0.25 was allowed and predicting no change gives 0.44. That supports a large change's direction, and not its size. The other quantities are unchecked. No measured shift was compared for Ca. Measured with Dy alone, in other stacks: about −0.25 V from a 1 nm cap, of which an unknown share reached the interface (Van Elshocht et al., Journal of Vacuum Science and Technology B 27, 209, 2009).", "limits": "There is no silicon channel, gate metal or fixed charge, and the layer was put at the interface by hand. The potentials have no explicit long-range electrostatics. PET-MAD's energies favour large dipoles more than r²SCAN's do, so it probably exaggerates differences between layers. The slab's free faces can set its gap. The melt's height is fixed by an assumed volume for each oxide, which the added thickness mostly repeats.", "note": "This is one small glass. Its step scatters from glass to glass by 0.6 to 1.2 V, depending on the layer, so only the mean of many is a prediction. A state's shares are as our DFT code divides it among the atoms, and another division would give other shares.", "caution": "Some of these results are doubtful; see the notes after them.", "zero_of_the_shifts": "The blank only adds HfO₂ to HfO₂, which should shift nothing, yet its vacuum step lies 0.26 ± 0.05 V from that of the stack with no layer, for an unknown cause. So the zero of these shifts is unsure by about that much, and those from the blank were mostly more negative than the measured ones.", "threshold_shift_of_all_cells_V": {"mean": -0.595, "standard_error": 0.078, "cells": 128, "mean_from_the_stack_with_no_layer": -0.33}, "r2SCAN": {"vacuum_step_hafnia_less_silica_eV": -0.351, "slab_gap_eV": 4.26, "highest_filled_state_shares": {"O": 0.95, "Si": 0.02, "Hf": 0.01, "Dy": 0.01, "Ca": 0.0}, "lowest_empty_state_shares": {"O": 0.69, "Si": 0.23, "Hf": 0.01, "Dy": 0.06, "Ca": 0.02}, "threshold_shift_V": -1.233, "largest_force_left_eV_per_angstrom": 0.099, "dopants": {"Ca": {"effective_coordination_number": 5.18, "oxygen_bond_angstrom": 2.373, "share_of_its_oxygens_on_Si": 0.6, "share_of_its_oxygens_on_Hf": 0.5}, "Dy": {"effective_coordination_number": 5.46, "oxygen_bond_angstrom": 2.27, "share_of_its_oxygens_on_Si": 0.67, "share_of_its_oxygens_on_Hf": 0.5}}, "Si_O_Si_bridges": 38, "oxygens_on_one_Si": 20, "O_O_bonds": 0}, "structure_from_the_learned_potentials": {"cell_angstrom": [10.5, 10.5, 29.0], "elements": "O O Si O O O O Si O O O Si O O O Si O Si Si O O O O O O O Si O Si Si O O O Si O O Si O Si O Si O O O O Si O O Si O Si O O O O Si O O Si O O Si Si O O Si Si O Si Si O O O Hf O Hf O Hf Hf Hf Hf Hf O O O O O Hf O O O O O O O Hf O Hf O Hf O Hf O O Hf O Hf O Hf O O O Hf O O O O Hf O O O O O Hf O Hf Hf O O O Hf O Hf O O O O Hf O Hf O O O O Dy O O O O Dy Dy Ca O O O O Ca O Dy O Dy Dy O", "tags": "0111011001111001111101001101100101010000011001100000110001111011000011011112221212222212111212112221222111221211112221221212112112111111222221211111111111111111111", "positions_angstrom": [[8.967, 6.445, 8.239], [7.218, 9.239, 16.183], [1.537, 3.5, 11.914], [5.012, 6.864, 9.735], [9.405, 0.626, 8.125], [4.047, 9.561, 16.186], [9.17, 4.833, 10.358], [9.169, 3.607, 6.37], [5.308, 5.463, 5.411], [1.18, 7.591, 12.858], [6.482, 2.156, 14.59], [3.232, 10.154, 14.896], [3.226, 8.86, 13.915], [7.286, 8.563, 8.003], [1.901, 3.538, 7.652], [8.824, 9.514, 16.126], [5.425, 9.336, 10.713], [2.045, 4.328, 9.04], [8.786, 0.092, 9.515], [2.57, 9.848, 9.738], [4.008, 9.13, 7.492], [3.614, 4.729, 9.248], [6.119, 5.39, 7.844], [0.86, 5.498, 8.912], [8.913, 3.023, 14.35], [5.166, 4.766, 13.69], [3.455, 10.267, 8.487], [7.28, 5.11, 12.113], [2.352, 8.66, 12.576], [6.698, 5.622, 6.292], [3.082, 10.198, 5.33], [9.521, 0.872, 10.704], [2.336, 0.606, 7.663], [7.698, 2.848, 15.396], [7.866, 4.524, 5.945], [1.292, 5.08, 12.065], [9.377, 0.523, 6.498], [7.292, 7.122, 5.936], [1.704, 3.716, 6.049], [3.676, 7.601, 5.196], [1.979, 0.696, 6.068], [1.638, 10.063, 12.268], [5.677, 7.126, 12.293], [3.804, 6.419, 7.376], [4.608, 0.813, 9.01], [0.542, 6.16, 13.022], [7.201, 0.349, 9.558], [8.884, 2.026, 6.046], [8.414, 7.812, 8.913], [9.402, 3.874, 7.955], [4.685, 5.792, 8.567], [0.396, 0.261, 5.921], [1.618, 3.263, 10.233], [0.341, 2.525, 12.422], [2.661, 4.949, 5.486], [9.754, 5.168, 8.86], [0.123, 4.007, 5.688], [6.974, 6.38, 14.562], [6.239, 5.89, 13.211], [3.327, 7.93, 11.495], [7.919, 7.15, 10.376], [7.172, 8.71, 6.369], [8.442, 5.955, 11.337], [5.751, 1.49, 11.409], [8.358, 9.813, 6.0], [4.127, 9.036, 5.875], [3.829, 6.07, 5.793], [2.122, 2.226, 5.493], [4.874, 7.832, 11.06], [5.703, 0.392, 10.225], [5.762, 9.239, 5.703], [9.325, 9.025, 9.461], [0.711, 3.35, 16.231], [7.226, 3.149, 18.316], [3.852, 1.634, 19.912], [3.795, 9.379, 22.269], [0.293, 5.498, 23.749], [2.042, 1.543, 23.372], [3.875, 8.23, 17.723], [7.29, 4.135, 22.279], [5.459, 5.796, 19.666], [2.043, 6.795, 23.377], [9.033, 5.546, 21.797], [7.295, 7.943, 23.804], [9.031, 0.295, 21.786], [0.293, 7.941, 23.8], [3.854, 9.632, 20.191], [0.292, 4.132, 22.274], [7.303, 9.56, 20.085], [0.229, 6.898, 19.789], [5.347, 1.832, 17.875], [5.546, 8.265, 21.988], [5.532, 4.389, 18.192], [2.042, 5.544, 21.794], [3.618, 6.879, 19.399], [1.937, 5.136, 16.167], [7.29, 2.69, 23.802], [7.292, 9.381, 22.269], [9.039, 3.019, 21.985], [8.958, 5.756, 19.62], [9.042, 8.265, 21.985], [0.292, 9.38, 22.271], [7.287, 0.248, 23.744], [0.309, 4.336, 20.114], [7.185, 8.312, 18.374], [0.309, 9.915, 20.113], [9.038, 1.545, 23.372], [5.541, 3.019, 21.988], [2.202, 0.222, 19.616], [5.544, 5.547, 21.796], [2.203, 9.247, 18.213], [7.172, 6.928, 19.931], [0.372, 3.301, 18.228], [3.306, 6.687, 16.447], [3.794, 0.245, 23.742], [2.044, 3.016, 21.983], [0.293, 2.688, 23.795], [8.995, 0.298, 19.662], [5.54, 0.296, 21.784], [3.793, 7.94, 23.8], [8.584, 6.895, 17.898], [2.043, 8.266, 21.985], [5.678, 7.007, 17.786], [5.544, 6.794, 23.382], [5.521, 9.594, 18.193], [3.73, 3.1, 18.43], [5.541, 1.541, 23.372], [2.16, 4.513, 18.249], [3.646, 3.901, 16.314], [0.285, 0.248, 23.742], [5.483, 0.496, 19.671], [7.272, 1.595, 19.634], [1.897, 5.824, 19.783], [7.266, 4.385, 20.108], [9.494, 6.328, 12.506], [1.959, 1.905, 18.406], [7.29, 5.498, 23.759], [9.042, 6.796, 23.381], [3.79, 2.688, 23.802], [3.793, 4.132, 22.276], [2.04, 0.293, 21.789], [7.793, 1.906, 16.744], [3.793, 5.498, 23.751], [3.835, 4.373, 20.154], [9.082, 6.035, 15.889], [2.859, 2.88, 12.507], [1.839, 0.328, 15.223], [9.833, 1.78, 18.813], [9.345, 0.273, 15.317], [4.834, 2.487, 13.164], [5.301, 5.384, 16.047], [0.253, 8.164, 17.89], [0.49, 6.002, 17.173], [8.934, 9.646, 17.896], [8.987, 4.265, 18.174], [9.641, 8.163, 15.804], [8.603, 2.62, 12.059], [7.298, 4.261, 16.154], [1.27, 0.751, 10.657], [4.332, 0.762, 14.407], [0.327, 1.716, 14.756], [5.841, 0.491, 16.124], [0.593, 5.62, 14.545]]}, "structure_after_r2SCAN": {"cell_angstrom": [10.5, 10.5, 29.0], "elements": "O O Si O O O O Si O O O Si O O O Si O Si Si O O O O O O O Si O Si Si O O O Si O O Si O Si O Si O O O O Si O O Si O Si O O O O Si O O Si O O Si Si O O Si Si O Si Si O O O Hf O Hf O Hf Hf Hf Hf Hf O O O O O Hf O O O O O O O Hf O Hf O Hf O Hf O O Hf O Hf O Hf O O O Hf O O O O Hf O O O O O Hf O Hf Hf O O O Hf O Hf O O O O Hf O Hf O O O O Dy O O O O Dy Dy Ca O O O O Ca O Dy O Dy Dy O", "tags": "0111011001111001111101001101100101010000011001100000110001111011000011011112221212222212111212112221222111221211112221221212112112111111222221211111111111111111111", "positions_angstrom": [[8.967, 6.445, 8.239], [7.438, 9.128, 15.811], [1.504, 3.52, 11.852], [5.019, 6.896, 9.696], [9.405, 0.626, 8.125], [4.269, 9.458, 15.928], [9.168, 4.839, 10.334], [9.169, 3.607, 6.37], [5.308, 5.463, 5.411], [1.082, 7.684, 12.549], [6.783, 2.119, 14.084], [3.361, 10.127, 14.757], [3.164, 8.858, 13.763], [7.286, 8.563, 8.003], [1.901, 3.538, 7.652], [9.042, 9.4, 15.727], [5.425, 9.372, 10.699], [2.058, 4.338, 9.031], [8.743, 0.061, 9.486], [2.547, 9.859, 9.718], [4.008, 9.13, 7.492], [3.626, 4.736, 9.243], [6.119, 5.39, 7.844], [0.86, 5.498, 8.912], [9.17, 3.056, 14.195], [5.139, 4.81, 13.551], [3.455, 10.267, 8.487], [7.214, 5.126, 11.985], [2.294, 8.747, 12.415], [6.698, 5.622, 6.292], [3.082, 10.198, 5.33], [9.443, 0.786, 10.717], [2.336, 0.606, 7.663], [7.876, 2.779, 15.097], [7.866, 4.524, 5.945], [1.228, 5.11, 11.833], [9.377, 0.523, 6.498], [7.292, 7.122, 5.936], [1.704, 3.716, 6.049], [3.676, 7.601, 5.196], [1.979, 0.696, 6.068], [1.626, 10.21, 12.209], [5.637, 7.187, 12.242], [3.804, 6.419, 7.376], [4.608, 0.813, 9.01], [0.566, 6.214, 12.834], [7.17, 0.347, 9.498], [8.884, 2.026, 6.046], [8.414, 7.812, 8.913], [9.402, 3.874, 7.955], [4.685, 5.792, 8.567], [0.396, 0.261, 5.921], [1.744, 3.216, 10.2], [0.319, 2.471, 12.177], [2.661, 4.949, 5.486], [9.754, 5.168, 8.86], [0.123, 4.007, 5.688], [7.012, 6.352, 14.416], [6.225, 5.921, 13.085], [3.289, 7.99, 11.368], [7.936, 7.177, 10.377], [7.172, 8.71, 6.369], [8.434, 5.941, 11.305], [5.743, 1.543, 11.359], [8.358, 9.813, 6.0], [4.127, 9.036, 5.875], [3.829, 6.07, 5.793], [2.122, 2.226, 5.493], [4.848, 7.875, 11.005], [5.693, 0.417, 10.208], [5.762, 9.239, 5.703], [9.343, 9.022, 9.411], [0.939, 3.281, 15.881], [7.45, 3.051, 17.989], [4.051, 1.51, 19.57], [4.015, 9.264, 21.897], [0.514, 5.382, 23.377], [2.262, 1.427, 23.0], [4.1, 8.188, 17.517], [7.51, 4.02, 21.907], [5.674, 5.7, 19.339], [2.263, 6.679, 23.005], [9.253, 5.43, 21.425], [7.515, 7.827, 23.432], [9.251, 0.179, 21.414], [0.513, 7.825, 23.428], [4.085, 9.489, 19.771], [0.513, 4.016, 21.902], [7.554, 9.46, 19.72], [0.442, 6.835, 19.477], [5.542, 1.726, 17.537], [5.766, 8.149, 21.616], [5.733, 4.282, 17.888], [2.262, 5.429, 21.422], [3.832, 6.765, 19.121], [2.177, 5.051, 15.862], [7.51, 2.574, 23.43], [7.512, 9.265, 21.897], [9.259, 2.903, 21.613], [9.186, 5.676, 19.27], [9.262, 8.149, 21.613], [0.512, 9.264, 21.899], [7.507, 0.132, 23.371], [0.508, 4.252, 19.735], [7.425, 8.225, 18.035], [0.51, 9.865, 19.732], [9.258, 1.429, 22.999], [5.761, 2.903, 21.616], [2.4, 0.126, 19.26], [5.764, 5.431, 21.424], [2.384, 9.156, 17.871], [7.407, 6.826, 19.601], [0.564, 3.238, 17.857], [3.495, 6.611, 16.251], [4.014, 0.13, 23.37], [2.264, 2.9, 21.61], [0.513, 2.573, 23.423], [9.204, 0.229, 19.277], [5.76, 0.18, 21.412], [4.013, 7.824, 23.428], [8.831, 6.839, 17.574], [2.263, 8.15, 21.613], [5.889, 6.933, 17.52], [5.764, 6.678, 23.01], [5.797, 9.532, 17.828], [3.93, 2.98, 18.105], [5.761, 1.425, 23.0], [2.404, 4.398, 17.9], [3.862, 3.782, 15.963], [0.505, 0.132, 23.37], [5.702, 0.408, 19.314], [7.458, 1.496, 19.304], [2.087, 5.732, 19.414], [7.516, 4.272, 19.747], [9.46, 6.28, 12.507], [2.102, 1.827, 18.133], [7.51, 5.383, 23.387], [9.262, 6.68, 23.009], [4.01, 2.572, 23.43], [4.013, 4.016, 21.904], [2.26, 0.177, 21.417], [7.92, 1.764, 16.376], [4.013, 5.382, 23.379], [4.053, 4.25, 19.804], [9.294, 5.851, 15.657], [2.729, 3.039, 12.736], [2.03, 0.343, 15.208], [9.889, 1.782, 18.394], [9.545, 0.155, 14.881], [4.808, 2.564, 13.122], [5.471, 5.353, 15.848], [0.464, 8.068, 17.524], [0.706, 5.839, 16.949], [9.162, 9.586, 17.5], [9.171, 4.24, 17.742], [9.845, 8.028, 15.451], [8.415, 2.352, 12.132], [7.408, 4.143, 15.867], [1.156, 0.79, 10.516], [4.464, 0.722, 14.214], [0.561, 1.634, 14.407], [6.076, 0.36, 15.81], [0.8, 5.667, 14.327]]}, "notes_on_the_results": {"known_limit": "Where our DFT code holds a lanthanide's 4f shell in the core, it uses pslibrary's PAW files with an added f projector. That projector was set by agreement with VASP, so a repeat in VASP isn't wholly independent. "}, "run_times": ["melt and quench of 2 cells with the learned potential PET-MAD, 64 runs (163 atoms): 2,611 to 8,496 s each on 4 vCPUs (AMD EPYC, Intel Xeon).", "r²SCAN relaxation in our DFT code, 128 runs (163 atoms): 133 to 1,072 s each on 16 vCPUs (AMD EPYC, Intel Xeon).", "HSE06 single point in our DFT code, 4 runs (163 atoms): 507 to 1,267 s each on 16 vCPUs (AMD EPYC, Intel Xeon)."]}